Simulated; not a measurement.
{"formula": "Li2AlVO4", "space_group": "P-1", "property": "magnetic ground state among collinear orders", "method": {"name": "r²SCAN+U (U = 1 eV on V)", "program": "dft", "known_error": "On oxides and halides with a U in our tests, it told rightly whether a magnet has a net moment or is an antiferromagnet in 158 of 184, missed measured ordered moments by 0.3 μB on average, and gave an order to 10 of 11 that really have none. Its competing phases and elements may have used any of our builds. Put on one zero, their energies agreed within 0.13 meV per atom in nine of ten, but about one magnetic run in fifty ended in another state."}, "notes": ["The moments are spins alone, and a site's is that within a sphere whose radius is about 0.4 of its atom's shortest bond.", "A label such as V1 counts that element's sites, in the structure's order.", "In our tests on oxides, the gap in r²SCAN with a U missed measured ones by 0.5 eV on average, and was about as often too wide as too narrow."], "caution": "Some of these results are doubtful; see the notes after them.", "structure": {"cell": {"a": 5.025, "b": 5.803, "c": 7.549, "alpha": 79.53, "beta": 71.53, "gamma": 89.58}, "sites": [["Li", "2i", 0.4964, 0.2367, 0.007], ["Li", "2i", 0.4988, 0.5984, 0.6663], ["Li", "2i", 0.5012, 0.0805, 0.6679], ["Al", "1a", 0, 0, 0], ["Al", "2i", 0.0035, 0.8405, 0.6672], ["V", "1c", 0, 0.5, 0], ["V", "2i", 0.0012, 0.6633, 0.3354], ["O", "2i", 0.215, 0.1155, 0.5028], ["O", "2i", 0.2178, 0.9633, 0.1689], ["O", "2i", 0.2207, 0.8051, 0.8358], ["O", "2i", 0.2216, 0.2794, 0.8447], ["O", "2i", 0.222, 0.4392, 0.1803], ["O", "2i", 0.2295, 0.636, 0.5116]], "relaxed_in": "r²SCAN+U (U = 1 eV on V)", "starting_structure": "a calculated one from the Materials Project"}, "values": {"magnetic_order": "antiferromagnetic", "kind_of_order_is_decided_in_this_method": true, "net_moment_μB_per_formula_unit": 0.0, "site_moments_μB": {"V1": [1.53, -1.53], "V2": [1.49, -1.49]}, "list_of_orders": [{"order": "spins opposed in none of the V2–V2 pairs at 2.84 Å, all at 5.02 Å and all at 5.05 Å", "energy_meV_per_magnetic_atom": -2.6}, {"order": "spins opposed in none of the V2–V2 pairs at 2.84 Å, 1/3 at 5.02 Å and none at 5.05 Å", "energy_meV_per_magnetic_atom": -1.9}, {"order": "spins opposed in none of the V2–V2 pairs at 2.84 Å, 2/3 at 5.02 Å and all at 5.05 Å", "energy_meV_per_magnetic_atom": -0.7}, {"order": "parallel spins", "energy_meV_per_magnetic_atom": 0}, {"order": "the ground state's order (spins opposed in all of the V2–V2 pairs at 2.84 Å, 2/3 at 5.02 Å and none at 5.05 Å)", "energy_meV_per_magnetic_atom": 0.0}]}, "ground_state": {"method": "r²SCAN+U", "program": "dft", "energy_above_hull_meV_per_atom": 19}, "notes_on_the_results": {"notes": ["By their coarse meshes of k-points, the list's energies can be several meV off.", "Spins are opposed in all of the V2–V2 pairs at 2.84 Å and in none of the V1–V2 pairs at 2.86 Å.", "This is the lowest state found from 18 collinear starts. The list's distances and energies, per V, are from rougher runs with fewer k-points, on the structure relaxed from parallel spins. With the two compared states relaxed and with the full k-points, this state lies 6.0 meV per V below parallel spins. The order that is lowest in the list has no final run to set against this one, so the pattern of the opposed spins is in doubt. The list leaves out further states, from +0.4 up.", "The electrons with a U may settle in several states, and this is the lowest that a search found in this cell."]}}